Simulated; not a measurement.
{"subject": "Diffusion of Ti along the coincidence interface of W(001) with TiN(001)", "series": ["Solutes and the host's own atoms diffusing along the coincidence interface of W(001) with TiN(001), in which the moving element changes", "Diffusion of Ti along interfaces of W (bcc), in which the liner or cap changes"], "method": "Plane-wave PAW r²SCAN, at a cutoff of 510 eV, with no spin–orbit coupling, zero-point energy, tunnelling or entropy. The periodic cell has 143 sites and one defect, 9.0 Å from its images. Its size is fixed, as are the atoms at its second interface, 14.6 Å away through the W and 8.7 Å on the other side. The perfect crystal's cell has 128 sites, and meshes that are about as dense. A learned potential proposed the defect's forms and the hops between them, some of several atoms at once, from 4.5 Å into the W, where heights are negative, to 1.0 Å beyond the interface. The guest wasn't tried on the sites of the TiN or inside that, where it may lie lower. An optimiser of ours then relaxed on r²SCAN's forces the forms that might be lowest, and the forms and saddles of the lowest routes, aiming at 0.03 eV/Å, on 5 k-points and with a Gaussian smearing of 0.25 eV. Those runs had no spin. It passed by those of the host's hops that the potential, corrected by the case's DFT results, put about 0.3 eV or more under their route's top. For some lesser hop it found only a path that stays under the route's top, and no saddle. Hops in which atoms pass from site to site in a ring round the cell were left out. Each relaxed hop was traced from end to end, in steps that move no atom by more than about 1 Å, so a short one may have no points but its ends and its top. No frequencies were calculated. Each energy is a single point on 30 k-points, with a search for lower electronic states, extrapolated from a smearing of 0.15 eV. There the program solves a few k-points and interpolates to the rest, and the search's trials take a coarser mesh. The other methods are such single points on r²SCAN's deciding structures, on 30 k-points, scaled to their own volume of W: PBEsol (480 eV, lengths × 0.9952) and RPBE (480 eV, lengths × 1.0091). Lengths, charges and moments are r²SCAN's. A route is a chain of hops that carries Ti on without end, at least partly along the named direction, and its migration barrier is its highest point over that defect's lowest form. A guest and its vacancy or extra atom travel together, within about half the cell's width, so routes on which they part are left out. Each activation energy counts from the lowest state in its own cell, so where the interface binds the mover it can have a higher one than the crystal and still carry more. An activation energy adds the cost of forming that defect from the lowest state of Ti in the same cell, with the host's atoms taken from or given to the perfect crystal.", "known_errors": "In random cases without a gap, a second search, twice as hard and on another potential, changed the easiest direction's value by 0.03 eV on average (2% of the mean value), and by over 0.1 eV in 4 of 32, and the other direction's by 0.02 eV on average (1% of the mean value), and by over 0.1 eV in 3 of 32. In tests, mostly of metals' grain boundaries, a new search in a cell of about twice the area changed the easiest direction's value by 0.15 eV on average (8% of the mean value), and by over 0.1 eV in 7 of 12, and the other direction's by 0.13 eV on average (6% of the mean value), and by over 0.1 eV in 3 of 11. One ordered boundary or interface at 0 K isn't a real one, which is more disordered and has many routes.", "lab_check": "This sort missed its lab check, of activation energies along wires' interfaces. Differences between liners or caps were off by 0.39 eV, or 128% of their measured size. Real liners and caps are often amorphous, and ours are crystals.", "clean_interface": {"method": "r²SCAN", "surface_cells_of_wire_and_partner": [8, 9], "angle_between_their_shortest_lattice_vectors_deg": 45.0, "wire_strain_percent": 0, "partner_principal_strains_percent": [-0.2, -0.2], "wire_thickness_A": 14.6, "partner_thickness_A": 8.7, "wire_atoms_in_a_full_layer": 8, "wire_atoms_added_at_the_interface": -1, "wires_outer_layers": [{"atoms": 7, "spacing_from_the_partners_first_layer_A": 2.14}], "pairs_across_the_interface": {"W-N": {"shortest_A": 2.17, "within_2.8_A": {"pairs_per_nm2": 8.7, "mean_A": 2.23}}, "W-Ti": {"shortest_A": 2.57, "within_3.86_A": {"pairs_per_nm2": 39.8, "mean_A": 3.21}}}, "work_of_separation_J_m2": 2.54, "parted_face": "The faces keep the interface's own arrangement or number of atoms, so they aren't both perfect.", "work_of_adhesion_against_a_perfect_face_J_m2": 2.47, "work_of_parting_one_layer_within_the_wire_J_m2": 5.62, "found_by": "learned potentials' searches over translations and the number of the wire's atoms, with the lowest forms relaxed in r²SCAN. The orientation and termination were chosen, and the interface was kept sharp."}, "doubts": ["Some of these results are doubtful; see the notes after them."], "in_the_perfect_crystal": [{"defect": "Ti on a site", "searched": {"PET-MAD": {"starts": 5, "forms": 1}, "r²SCAN": {"forms": 1}}, "forms": [{"form": "A", "Ti": {"neighbours_A": {"W": [2.75, 2.75, 2.75, 2.75, 2.75, 2.75, 2.75, 2.75, 3.16, 3.16, 3.16, 3.16, 3.16, 3.16]}, "next_atom_beyond_those_A": 4.48, "Voronoi_volume_A3": 16.0, "from_the_nearest_W_site_A": 0.0, "Bader_charge_e": 1.28}, "over_the_lowest_form_eV": {"r²SCAN": 0.0}}], "lowest_form_over_the_lowest_state_of_Ti_here_eV": {"r²SCAN": 0.0, "PBEsol": 0.0, "RPBE": 0.0}}, {"defect": "Ti in place of W, with one W vacancy", "searched": {"PET-MAD": {"starts": 25, "forms": 5, "paths": 15}, "r²SCAN": {"forms": 4, "paths": 2, "further_tops_looked_at": 1}}, "forms": [{"form": "A", "Ti": {"neighbours_A": {"W": [2.75, 2.75, 2.75, 2.75, 2.75, 2.75, 2.76, 2.77, 3.16, 3.16, 3.16, 3.16, 3.16, 3.17]}, "next_atom_beyond_those_A": 4.48, "Voronoi_volume_A3": 16.0, "from_the_nearest_W_site_A": 0.0, "Bader_charge_e": 1.28}, "emptiest_W_site_before_it_was_emptied": {"neighbours_A": {"W": [2.74, 2.74, 2.74, 2.74, 2.74, 2.74, 2.74, 2.74, 3.17, 3.17, 3.17, 3.17, 3.17, 3.17]}, "next_atom_beyond_those_A": 4.48, "Voronoi_volume_A3": 15.9}, "nearest_atom_to_that_site_now_A": 2.71, "Ti_to_that_A": 5.25, "over_the_lowest_form_eV": {"r²SCAN": 0.0}}, {"form": "B", "Ti": {"neighbours_A": {"W": [2.75, 2.75, 2.75, 2.75, 2.76, 2.76, 2.76, 2.76, 3.15, 3.15, 3.15, 3.15, 3.16, 3.17]}, "next_atom_beyond_those_A": 4.47, "Voronoi_volume_A3": 16.0, "from_the_nearest_W_site_A": 0.01, "Bader_charge_e": 1.29}, "emptiest_W_site_before_it_was_emptied": {"neighbours_A": {"W": [2.74, 2.74, 2.74, 2.74, 2.74, 2.74, 2.74, 2.74, 3.17, 3.17, 3.17, 3.17, 3.17, 3.17]}, "next_atom_beyond_those_A": 4.48, "Voronoi_volume_A3": 15.9}, "nearest_atom_to_that_site_now_A": 2.71, "Ti_to_that_A": 4.47, "over_the_lowest_form_eV": {"r²SCAN": 0.03}}, {"form": "C", "Ti": {"neighbours_A": {"W": [2.75, 2.75, 2.75, 2.75, 2.75, 2.75, 2.75, 2.79, 3.16, 3.16, 3.16, 3.16, 3.16, 3.16]}, "next_atom_beyond_those_A": 4.48, "Voronoi_volume_A3": 16.0, "from_the_nearest_W_site_A": 0.0, "Bader_charge_e": 1.28}, "emptiest_W_site_before_it_was_emptied": {"neighbours_A": {"W": [2.74, 2.74, 2.74, 2.74, 2.74, 2.74, 2.74, 2.74, 3.17, 3.17, 3.17, 3.17, 3.17, 3.17]}, "next_atom_beyond_those_A": 4.48, "Voronoi_volume_A3": 15.9}, "nearest_atom_to_that_site_now_A": 2.7, "Ti_to_that_A": 5.49, "over_the_lowest_form_eV": {"r²SCAN": 0.1}}, {"form": "D", "Ti": {"neighbours_A": {"W": [2.73, 2.73, 2.73, 2.77, 2.77, 2.78, 2.85, 3.09, 3.09, 3.09, 3.21, 3.21, 3.21]}, "next_atom_beyond_those_A": 4.37, "Voronoi_volume_A3": 17.8, "from_the_nearest_W_site_A": 0.1, "Bader_charge_e": 1.31}, "emptiest_W_site_before_it_was_emptied": {"neighbours_A": {"W": [2.74, 2.74, 2.74, 2.74, 2.74, 2.74, 2.74, 2.74, 3.17, 3.17, 3.17, 3.17, 3.17, 3.17]}, "next_atom_beyond_those_A": 4.48, "Voronoi_volume_A3": 15.9}, "nearest_atom_to_that_site_now_A": 2.64, "Ti_to_that_A": 2.64, "over_the_lowest_form_eV": {"r²SCAN": 0.11}}], "lowest_form_over_the_lowest_state_of_Ti_here_eV": {"r²SCAN": 3.6, "PBEsol": 3.44, "RPBE": 3.23}, "main_hops": [{"hop": 1, "between_forms": ["D", "D"], "atoms_that_move_A": [["Ti", 2.54]], "Ti_at_the_top": {"neighbours_A": {"W": [2.69, 2.69, 2.69, 2.69, 2.69, 2.69]}, "next_atom_beyond_those_A": 3.4, "Voronoi_volume_A3": 19.8, "Bader_charge_e": 1.25}, "top_over_its_two_ends_eV": {"r²SCAN": [1.26, 1.26]}, "top_over_the_lowest_form_eV": {"r²SCAN": 1.38}}, {"hop": 2, "between_forms": ["D", "B"], "atoms_that_move_A": [["W", 2.67]], "W_at_the_top": {"neighbours_A": {"W": [2.67, 2.67, 2.67, 2.69, 2.7, 2.7]}, "next_atom_beyond_those_A": 3.26, "Voronoi_volume_A3": 19.5, "Bader_charge_e": 0.07}, "top_over_its_two_ends_eV": {"r²SCAN": [1.85, 1.93]}, "top_over_the_lowest_form_eV": {"r²SCAN": 1.97}}], "lowest_route_in_any_direction": {"hops_in_a_repeat": 7, "repeat_A": 2.74, "highest_hop": 2, "migration_barrier_eV": {"r²SCAN": 1.97, "PBEsol": 1.85, "RPBE": 1.75}}}, {"defect": "Ti as an interstitial, or on a site beside an interstitial W atom", "not_calculated": "The learned potential put this defect's forms, and any routes that it found, over 1 eV above another's."}], "at_the_interface": [{"defect": "Ti on a site", "searched": {"PET-MAD": {"starts": 39, "forms": 23}, "r²SCAN": {"forms": 5}}, "forms": [{"form": "A", "Ti": {"height_A": -0.93, "neighbours_A": {"N": [2.39, 2.54], "Ti": [2.58, 2.63], "W": [2.75, 2.78, 2.81, 2.85, 3.06, 3.07]}, "next_atom_beyond_those_A": 3.21, "Voronoi_volume_A3": 15.7, "from_the_nearest_W_site_A": 0.19, "Bader_charge_e": 1.15}, "over_the_lowest_form_eV": {"r²SCAN": 0.0}}, {"form": "B", "Ti": {"height_A": -1.02, "neighbours_A": {"N": [2.12], "Ti": [2.55], "W": [2.57, 2.57]}, "next_atom_beyond_those_A": 2.98, "Voronoi_volume_A3": 16.6, "from_the_nearest_W_site_A": 0.09, "Bader_charge_e": 1.1}, "over_the_lowest_form_eV": {"r²SCAN": 0.03}}, {"form": "C", "Ti": {"height_A": -1.0, "neighbours_A": {"N": [2.13]}, "next_atom_beyond_those_A": 2.58, "Voronoi_volume_A3": 16.7, "from_the_nearest_W_site_A": 0.09, "Bader_charge_e": 1.13}, "over_the_lowest_form_eV": {"r²SCAN": 0.09}}], "lowest_form_over_the_lowest_state_of_Ti_here_eV": {"r²SCAN": 0.0, "PBEsol": 0.0, "RPBE": 0.0}}, {"defect": "Ti in place of W, with one W vacancy", "searched": {"PET-MAD": {"starts": 292, "forms": 280, "paths": 597}, "r²SCAN": {"forms": 42, "paths": 10, "further_tops_looked_at": 32}}, "forms": [{"form": "A", "Ti": {"height_A": -0.97, "neighbours_A": {"N": [2.23, 2.74], "Ti": [2.58, 2.73], "W": [2.67, 2.72, 2.82, 2.85]}, "next_atom_beyond_those_A": 3.03, "Voronoi_volume_A3": 16.2, "from_the_nearest_W_site_A": 0.08, "Bader_charge_e": 1.12}, "emptiest_W_site_before_it_was_emptied": {"height_A": -1.08, "neighbours_A": {"N": [2.17], "W": [2.55, 2.55], "Ti": [2.57]}, "next_atom_beyond_those_A": 2.88, "Voronoi_volume_A3": 16.2}, "nearest_atom_to_that_site_now_A": 2.29, "Ti_to_that_A": 3.06, "over_the_lowest_form_eV": {"r²SCAN": 0.0}}, {"form": "B", "Ti": {"height_A": -0.98, "neighbours_A": {"N": [2.16, 2.88], "Ti": [2.57, 2.82], "W": [2.61, 2.71, 2.82, 2.91]}, "next_atom_beyond_those_A": 3.02, "Voronoi_volume_A3": 16.3, "from_the_nearest_W_site_A": 0.2, "Bader_charge_e": 1.13}, "emptiest_W_site_before_it_was_emptied": {"height_A": -1.08, "neighbours_A": {"N": [2.17], "W": [2.55, 2.55], "Ti": [2.57]}, "next_atom_beyond_those_A": 2.88, "Voronoi_volume_A3": 16.2}, "nearest_atom_to_that_site_now_A": 1.86, "Ti_to_that_A": 3.96, "over_the_lowest_form_eV": {"r²SCAN": 0.07}}, {"form": "C", "Ti": {"height_A": -1.06, "neighbours_A": {"N": [2.1]}, "next_atom_beyond_those_A": 2.68, "Voronoi_volume_A3": 16.8, "from_the_nearest_W_site_A": 0.28, "Bader_charge_e": 1.14}, "emptiest_W_site_before_it_was_emptied": {"height_A": -1.07, "neighbours_A": {"N": [2.18], "W": [2.58, 2.61, 2.76, 2.85], "Ti": [2.62, 2.94]}, "next_atom_beyond_those_A": 3.12, "Voronoi_volume_A3": 16.4}, "nearest_atom_to_that_site_now_A": 2.34, "Ti_to_that_A": 3.64, "over_the_lowest_form_eV": {"r²SCAN": 0.54}}, {"form": "D", "Ti": {"height_A": -1.01, "neighbours_A": {"N": [2.13], "W": [2.56, 2.61], "Ti": [2.6]}, "next_atom_beyond_those_A": 2.92, "Voronoi_volume_A3": 16.8, "from_the_nearest_W_site_A": 0.11, "Bader_charge_e": 1.06}, "emptiest_W_site_before_it_was_emptied": {"height_A": -1.09, "neighbours_A": {"N": [2.17]}, "next_atom_beyond_those_A": 2.65, "Voronoi_volume_A3": 16.9}, "nearest_atom_to_that_site_now_A": 2.2, "Ti_to_that_A": 3.46, "over_the_lowest_form_eV": {"r²SCAN": 1.24}}], "lowest_form_over_the_lowest_state_of_Ti_here_eV": {"r²SCAN": 0.5, "PBEsol": 0.67, "RPBE": 0.38}, "main_hops": [{"hop": 1, "between_forms": ["C", "D"], "atoms_that_move_A": [["Ti", 3.74]], "Ti_at_the_top": {"height_A": -0.74, "neighbours_A": {"N": [2.15, 2.35], "W": [2.33], "Ti": [2.41]}, "next_atom_beyond_those_A": 2.74, "Voronoi_volume_A3": 17.8, "Bader_charge_e": 1.12}, "top_over_its_two_ends_eV": {"r²SCAN": [2.78, 2.08]}, "top_over_the_lowest_form_eV": {"r²SCAN": 3.32}}, {"hop": 2, "between_forms": ["one that isn't listed", "one that isn't listed"], "atoms_that_move_A": [["W", 2.5], ["W", 2.49]], "W_at_the_top": {"height_A": -1.08, "neighbours_A": {"N": [2.13], "W": [2.5, 2.73], "Ti": [2.77, 2.81]}, "next_atom_beyond_those_A": 2.91, "Voronoi_volume_A3": 16.8, "Bader_charge_e": 0.0}, "top_over_the_lowest_form_eV": {"r²SCAN": 3.33}}], "lowest_route_along_[010]": {"hops_in_a_repeat": 17, "repeat_A": {"[010]": 6.34, "[-100]": 6.34}, "highest_hop": 2, "migration_barrier_eV": {"r²SCAN": 3.33, "PBEsol": 3.2, "RPBE": 3.12}}, "lowest_route_along_[-100]": {"hops_in_a_repeat": 17, "repeat_A": {"[010]": 6.34, "[-100]": 6.34}, "highest_hop": 2, "migration_barrier_eV": {"r²SCAN": 3.33, "PBEsol": 3.2, "RPBE": 3.12}}}, {"defect": "Ti as an interstitial, or on a site beside an interstitial W atom", "searched": {"PET-MAD": {"starts": 331, "forms": 83, "paths": 393}, "r²SCAN": {"forms": 18, "paths": 12}}, "forms": [{"form": "A", "Ti": {"height_A": -1.06, "neighbours_A": {"N": [2.39, 2.62], "Ti": [2.45], "W": [2.53, 2.71, 2.77, 2.77, 2.79, 3.0]}, "next_atom_beyond_those_A": 3.09, "Voronoi_volume_A3": 15.4, "from_the_nearest_W_site_A": 2.32, "Bader_charge_e": 1.11}, "over_the_lowest_form_eV": {"r²SCAN": 0.0}}, {"form": "B", "Ti": {"height_A": -1.01, "neighbours_A": {"N": [2.31, 2.67], "Ti": [2.52, 2.85], "W": [2.62, 2.75, 2.82, 2.83, 2.9, 2.95]}, "next_atom_beyond_those_A": 3.2, "Voronoi_volume_A3": 15.6, "from_the_nearest_W_site_A": 0.35, "Bader_charge_e": 1.15}, "W_atom_farthest_off_a_site": {"height_A": -1.19, "neighbours_A": {"Ti": [2.53, 2.83], "W": [2.54, 2.67, 2.71, 2.77, 2.85, 3.05], "N": [2.6, 2.76]}, "next_atom_beyond_those_A": 3.21, "Voronoi_volume_A3": 15.6, "from_the_nearest_W_site_A": 2.28}, "Ti_to_that_A": 2.83, "host_atoms_well_off_their_sites": 1, "over_the_lowest_form_eV": {"r²SCAN": 0.17}}, {"form": "C", "Ti": {"height_A": -0.86, "neighbours_A": {"N": [2.01], "W": [2.4, 2.56]}, "next_atom_beyond_those_A": 2.8, "Voronoi_volume_A3": 16.7, "from_the_nearest_W_site_A": 0.96, "Bader_charge_e": 1.1}, "W_atom_farthest_off_a_site": {"height_A": -1.08, "neighbours_A": {"N": [2.24], "W": [2.48, 2.51], "Ti": [2.51]}, "next_atom_beyond_those_A": 2.93, "Voronoi_volume_A3": 17.0, "from_the_nearest_W_site_A": 2.1}, "Ti_to_that_A": 3.81, "host_atoms_well_off_their_sites": 2, "over_the_lowest_form_eV": {"r²SCAN": 2.24}}], "lowest_form_over_the_lowest_state_of_Ti_here_eV": {"r²SCAN": 0.7, "PBEsol": 0.51, "RPBE": 0.7}, "main_hops": [{"hop": 1, "between_forms": ["one that isn't listed", "one that isn't listed"], "atoms_that_move_A": [["W", 2.74], ["W", 2.24], ["Ti", 1.25]], "Ti_at_the_top": {"height_A": -1.11, "neighbours_A": {"N": [2.36], "W": [2.44, 2.53, 2.71, 2.81, 2.85, 2.96], "Ti": [2.6, 3.0]}, "next_atom_beyond_those_A": 3.18, "Voronoi_volume_A3": 15.4, "Bader_charge_e": 1.03}, "top_over_the_lowest_form_eV": {"r²SCAN": 2.45}}, {"hop": 2, "between_forms": ["C", "B"], "atoms_that_move_A": [["Ti", 2.84], ["W", 1.85]], "Ti_at_the_top": {"height_A": -0.71, "neighbours_A": {"N": [2.06]}, "next_atom_beyond_those_A": 2.53, "Voronoi_volume_A3": 16.7, "Bader_charge_e": 1.14}, "top_over_its_two_ends_eV": {"r²SCAN": [0.33, 2.4]}, "top_over_the_lowest_form_eV": {"r²SCAN": 2.57}}], "lowest_route_along_[010]": {"hops_in_a_repeat": 8, "repeat_A": {"[010]": 6.34, "[-100]": 6.34}, "highest_hop": 2, "migration_barrier_eV": {"r²SCAN": 2.57, "PBEsol": 2.48, "RPBE": 2.37}}, "lowest_route_along_[-100]": {"hops_in_a_repeat": 8, "repeat_A": {"[010]": 6.34, "[-100]": 6.34}, "highest_hop": 2, "migration_barrier_eV": {"r²SCAN": 2.57, "PBEsol": 2.48, "RPBE": 2.37}}}], "result": {"in the perfect crystal": {"carried_in_r²SCAN_by": "Ti in place of W, with one W vacancy", "activation_energy_eV": {"r²SCAN": 5.57, "PBEsol": 5.29, "RPBE": 4.98}}, "along [010]": {"carried_in_r²SCAN_by": "Ti as an interstitial, or on a site beside an interstitial W atom", "activation_energy_eV": {"r²SCAN": 3.27, "PBEsol": 2.99, "RPBE": 3.07}}, "along [-100]": {"carried_in_r²SCAN_by": "Ti as an interstitial, or on a site beside an interstitial W atom", "activation_energy_eV": {"r²SCAN": 3.27, "PBEsol": 2.99, "RPBE": 3.07}}, "segregation_energy_eV_negative_if_bound": {"r²SCAN": -0.35, "PBEsol": -0.29, "RPBE": -0.31}, "easiest_top_over_the_lowest_state_in_the_perfect_crystal_eV": {"r²SCAN": 2.92, "PBEsol": 2.7, "RPBE": 2.76}, "easiest_direction_less_the_perfect_crystal_eV": {"r²SCAN": -2.3, "PBEsol": -2.3, "RPBE": -1.92}, "agreement": "The methods agree on the sign. In r²SCAN, PBEsol and RPBE the activation energy is lower along the interface. They span 0.38 eV, or 17% of the largest.", "with_the_segregation_energy_counted": {"about": "That difference plus the segregation energy is the change in the activation energy of the flux of Ti, while it's dilute and in equilibrium with the perfect crystal. A strongly bound one soon fills its sites, and then gains less.", "easiest_direction_less_the_perfect_crystal_eV": {"r²SCAN": -2.65, "PBEsol": -2.59, "RPBE": -2.23}, "agreement": "The methods agree on the sign. In r²SCAN, PBEsol and RPBE that flux has a lower activation energy along the interface. They span 0.42 eV, or 16% of the largest."}, "log10_rates": {"about": "The common logarithm of (kT/h) exp(−E/kT), per second, with that activation energy as E. The prefactor is assumed, and entropies and correlation are left out, so it may be off by a few powers of ten.", "at_100_C": {"easiest direction": {"r²SCAN": -31.3, "PBEsol": -27.5, "RPBE": -28.6, "spread": 3.8}, "perfect crystal": {"r²SCAN": -62.3, "PBEsol": -58.6, "RPBE": -54.4, "spread": 7.9}}, "at_400_C": {"easiest direction": {"r²SCAN": -11.3, "PBEsol": -9.2, "RPBE": -9.8, "spread": 2.1}, "perfect crystal": {"r²SCAN": -28.6, "PBEsol": -26.5, "RPBE": -24.1, "spread": 4.5}}}}, "structures": {"of": "Ti as an interstitial, or on a site beside an interstitial W atom, at the interface, relaxed in r²SCAN", "cell_A": [[6.3378, 6.3378, 0.0], [-6.3378, 6.3378, 0.0], [-0.3245, -0.1591, 23.2528]], "interface_at_z_A": 11.63, "symbols": "Ti N Ti N Ti N Ti N Ti N Ti N Ti N Ti N Ti N W W W W W W W W Ti N Ti N Ti N Ti N Ti N Ti N Ti N Ti N Ti N Ti N Ti N Ti N Ti N Ti N Ti N Ti N Ti N Ti N Ti N Ti N Ti N Ti N Ti N Ti N Ti N Ti N Ti N W W W W W W W W W W W W W W W W W W W W W W W W W W W W W W W W W W W W W W W W W W W W W W W W W W W W W W W W W W W W W W W Ti", "lowest_form_A": [[6.41, -4.27, 19.05], [-0.03, -0.02, 19.1], [2.07, -0.14, 19.0], [2.14, -2.21, 19.09], [4.22, -2.2, 18.96], [4.22, -4.28, 18.87], [10.56, -0.16, 19.13], [4.22, 4.1, 19.36], [6.41, 4.2, 19.0], [6.3, 1.95, 19.12], [8.38, 2.06, 19.04], [8.47, -0.02, 19.1], [8.36, -2.13, 18.97], [2.14, 1.96, 19.13], [4.22, 2.05, 19.14], [4.22, -0.14, 18.91], [6.37, -0.15, 19.0], [6.3, -2.21, 19.07], [5.82, -5.66, 21.23], [5.84, -2.35, 21.23], [2.57, -2.35, 21.23], [2.66, 0.99, 21.28], [9.19, -2.43, 21.35], [8.93, 0.67, 21.23], [5.76, 1.0, 21.26], [5.55, 3.93, 21.37], [6.42, 2.04, 12.77], [6.31, -0.15, 12.49], [8.39, -0.19, 12.68], [8.53, -2.25, 12.67], [4.28, 4.07, 12.79], [4.27, 2.0, 12.81], [4.26, -0.15, 12.67], [4.28, -2.21, 12.4], [6.47, -2.36, 12.86], [6.35, -4.42, 12.64], [2.1, 2.03, 12.75], [2.18, -0.08, 12.65], [2.07, -2.31, 12.78], [8.52, 1.91, 12.66], [4.27, -4.28, 12.65], [10.61, -0.18, 12.87], [0.1, -0.18, 12.75], [6.36, 4.09, 12.69], [6.34, -0.13, 14.76], [6.36, -2.24, 14.83], [8.51, -2.22, 14.86], [2.14, 1.99, 14.85], [4.25, 1.94, 14.8], [4.25, -0.14, 14.78], [4.24, -2.23, 14.74], [4.25, -4.34, 14.78], [6.34, -4.38, 14.79], [0.03, -0.13, 14.85], [2.18, -0.12, 14.79], [2.14, -2.24, 14.81], [8.5, 1.96, 14.79], [8.46, -0.13, 14.83], [10.57, -0.09, 14.77], [4.25, 4.1, 14.88], [6.35, 4.11, 14.86], [6.36, 1.98, 14.85], [6.32, -2.23, 16.88], [6.36, -4.33, 16.93], [2.16, 2.0, 16.99], [2.12, -0.11, 16.92], [4.24, -0.06, 16.95], [4.23, -2.22, 16.88], [4.24, -4.37, 16.97], [10.57, -0.13, 16.98], [-0.02, -0.08, 16.98], [6.35, 4.11, 16.95], [2.13, -2.23, 16.9], [8.45, 2.0, 16.92], [8.49, -0.08, 16.98], [8.46, -2.22, 16.94], [4.24, 4.11, 17.03], [4.23, 2.02, 16.98], [6.31, 2.0, 16.98], [6.35, -0.11, 16.91], [7.34, -3.93, 22.76], [7.35, -0.77, 22.74], [4.19, -0.76, 22.72], [4.19, 2.38, 22.9], [10.52, -0.73, 22.83], [4.19, -3.94, 22.71], [7.38, 2.41, 22.76], [1.03, -0.77, 22.75], [9.24, -2.17, 1.14], [9.25, 1.01, 1.12], [6.1, 0.98, 1.13], [6.1, 4.17, 1.14], [6.09, -5.33, 1.12], [6.08, -2.17, 1.11], [2.93, -2.17, 1.11], [2.91, 0.98, 1.13], [10.82, -0.56, 2.7], [4.49, -3.74, 2.66], [7.66, 2.6, 2.69], [1.32, -0.57, 2.69], [7.65, -3.74, 2.68], [7.66, -0.57, 2.68], [4.49, -0.58, 2.66], [4.49, 2.59, 2.72], [9.23, 1.03, 4.27], [2.89, -2.14, 4.26], [6.06, 4.2, 4.28], [6.06, -5.31, 4.27], [6.06, -2.14, 4.26], [6.06, 1.03, 4.27], [2.88, 1.03, 4.27], [9.23, -2.14, 4.28], [4.46, -3.72, 5.83], [4.46, -0.54, 5.81], [1.28, -0.54, 5.85], [7.63, -3.71, 5.85], [7.63, -0.54, 5.84], [7.63, 2.62, 5.85], [4.46, 2.63, 5.87], [10.8, -0.54, 5.87], [6.04, -2.11, 7.43], [6.04, 1.07, 7.4], [2.85, 1.06, 7.42], [9.21, -2.12, 7.42], [9.2, 1.05, 7.43], [2.85, -2.12, 7.39], [6.02, 4.22, 7.42], [6.03, -5.29, 7.42], [7.62, -0.5, 9.02], [7.59, 2.67, 9.04], [4.42, 2.66, 9.06], [10.77, -0.51, 9.07], [4.44, -3.7, 8.98], [4.43, -0.5, 8.89], [1.24, -0.53, 9.03], [7.6, -3.68, 9.06], [9.13, 1.19, 10.56], [3.07, -2.07, 10.44], [6.05, 4.22, 10.54], [5.99, -5.12, 10.54], [5.93, 0.93, 10.48], [2.85, 0.9, 10.53], [9.09, -2.1, 10.54], [5.77, -1.85, 10.57]], "top_of_the_easiest_route_A": [[6.41, -4.27, 19.05], [-0.03, -0.02, 19.1], [2.07, -0.14, 19.0], [2.14, -2.21, 19.09], [4.22, -2.2, 18.96], [4.22, -4.28, 18.87], [10.56, -0.16, 19.13], [4.22, 4.1, 19.36], [6.41, 4.2, 19.0], [6.3, 1.95, 19.12], [8.38, 2.06, 19.04], [8.47, -0.02, 19.1], [8.36, -2.13, 18.97], [2.14, 1.96, 19.13], [4.22, 2.05, 19.14], [4.22, -0.14, 18.91], [6.37, -0.15, 19.0], [6.3, -2.21, 19.07], [5.82, -5.66, 21.23], [5.84, -2.35, 21.23], [2.57, -2.35, 21.23], [2.66, 0.99, 21.28], [9.19, -2.43, 21.35], [8.93, 0.67, 21.23], [5.76, 1.0, 21.26], [5.55, 3.93, 21.37], [6.07, 2.01, 12.83], [6.28, -0.2, 12.44], [8.31, -0.29, 12.84], [8.39, -2.31, 12.67], [4.16, 4.04, 12.78], [4.06, 1.86, 12.61], [4.2, -0.24, 12.67], [4.02, -2.28, 12.59], [6.2, -2.39, 12.8], [6.24, -4.43, 12.66], [2.0, 1.98, 12.78], [2.0, -0.16, 12.83], [1.92, -2.31, 12.78], [8.25, 1.92, 12.78], [4.09, -4.29, 12.74], [10.46, -0.13, 12.87], [-0.06, -0.18, 12.82], [6.21, 4.08, 12.69], [6.26, -0.17, 14.78], [6.27, -2.27, 14.83], [8.4, -2.26, 14.86], [2.04, 1.96, 14.86], [4.13, 1.94, 14.8], [4.16, -0.16, 14.79], [4.13, -2.26, 14.77], [4.13, -4.38, 14.82], [6.26, -4.39, 14.82], [-0.07, -0.14, 14.88], [2.09, -0.15, 14.82], [2.02, -2.27, 14.84], [8.35, 1.94, 14.8], [8.37, -0.16, 14.89], [10.47, -0.13, 14.84], [4.14, 4.07, 14.88], [6.24, 4.08, 14.87], [6.25, 1.96, 14.87], [6.28, -2.24, 16.9], [6.31, -4.34, 16.94], [2.11, 1.98, 16.98], [2.07, -0.12, 16.94], [4.2, -0.07, 16.95], [4.18, -2.23, 16.89], [4.19, -4.38, 16.97], [10.52, -0.14, 16.99], [-0.07, -0.09, 16.99], [6.29, 4.1, 16.96], [2.08, -2.24, 16.94], [8.4, 1.99, 16.95], [8.43, -0.09, 16.97], [8.42, -2.24, 16.94], [4.19, 4.09, 17.04], [4.18, 2.01, 16.97], [6.26, 1.98, 16.96], [6.3, -0.12, 16.92], [7.39, -3.91, 22.75], [7.4, -0.76, 22.73], [4.24, -0.74, 22.71], [4.24, 2.39, 22.89], [10.58, -0.72, 22.82], [4.24, -3.92, 22.71], [7.43, 2.42, 22.74], [1.09, -0.75, 22.74], [9.34, -2.14, 1.13], [9.35, 1.04, 1.1], [6.2, 1.01, 1.11], [6.2, 4.2, 1.12], [6.19, -5.31, 1.1], [6.17, -2.15, 1.09], [3.03, -2.14, 1.09], [3.0, 1.0, 1.11], [10.97, -0.53, 2.67], [4.63, -3.7, 2.65], [7.81, 2.63, 2.65], [1.46, -0.54, 2.67], [7.79, -3.71, 2.66], [7.8, -0.54, 2.66], [4.63, -0.54, 2.65], [4.63, 2.63, 2.7], [9.42, 1.08, 4.24], [3.08, -2.09, 4.24], [6.25, 4.24, 4.24], [6.25, -5.26, 4.24], [6.25, -2.09, 4.24], [6.25, 1.08, 4.24], [3.08, 1.08, 4.24], [9.41, -2.1, 4.24], [4.7, -3.64, 5.82], [4.7, -0.47, 5.81], [1.53, -0.48, 5.82], [7.86, -3.65, 5.81], [7.86, -0.48, 5.79], [7.89, 2.68, 5.79], [4.7, 2.68, 5.82], [11.04, -0.49, 5.78], [6.28, -2.02, 7.39], [6.33, 1.15, 7.4], [3.13, 1.13, 7.38], [9.47, -2.09, 7.36], [9.52, 1.15, 7.39], [3.15, -2.02, 7.39], [6.34, 4.26, 7.35], [6.33, -5.2, 7.38], [8.02, -0.39, 8.89], [7.95, 2.82, 8.91], [4.76, 2.72, 9.03], [11.18, -0.55, 8.77], [4.74, -3.6, 9.05], [4.74, -0.35, 8.96], [1.58, -0.41, 9.04], [7.85, -3.6, 8.94], [10.23, 0.19, 10.91], [3.29, -1.99, 10.5], [6.29, 4.35, 10.52], [6.34, -4.99, 10.58], [6.42, -1.52, 10.44], [3.24, 1.2, 10.52], [9.2, -2.12, 10.5], [7.6, 1.32, 10.92]]}, "notes_on_the_results": {"doubts": ["For Ti as an interstitial, or on a site beside an interstitial W atom, at the interface: at its highest point in either direction the two sides have sheared by 0.4 Å, which one defect couldn't do to a wide interface, so that barrier may depend on the cell's width."]}, "run_times": ["search for forms and paths on the learned potential PET-MAD, 28 runs (127 to 144 atoms): 2 to 1,840 s each on 8 vCPUs (AMD EPYC, Intel Xeon).", "search for forms and paths on the learned potential PET-MAD, 2 runs (142 to 144 atoms): 4,391 to 5,348 s each on 16 vCPUs (AMD EPYC).", "force constants on the learned potential PET-MAD, from which DFT's optimiser starts, 24 runs (142 to 144 atoms): 29 to 319 s each on 8 vCPUs (AMD EPYC, Intel Xeon).", "r²SCAN relaxations of forms, paths and saddles in the DFT code, 28 runs (142 to 144 atoms): 22 to 418 s each on one H100.", "r²SCAN single point, with a search for lower electronic states, in the DFT code, 21 runs (127 to 144 atoms): 38 to 67 s each on one H100.", "PBEsol stresses of the perfect crystal, for its lattice, in the DFT code (1 atoms): 4 s on 16 vCPUs (AMD EPYC).", "PBEsol single point, with a search for lower electronic states, in the DFT code, 11 runs (127 to 144 atoms): 16 to 33 s each on one H100.", "RPBE stresses of the perfect crystal, for its lattice, in the DFT code (1 atoms): 5 s on 16 vCPUs (AMD EPYC).", "RPBE single point, with a search for lower electronic states, in the DFT code, 11 runs (127 to 144 atoms): 19 to 41 s each on one H100.", "r²SCAN single point, with a search for lower electronic states, in the DFT code, 2 runs (128 to 143 atoms): 710 to 775 s each on 16 vCPUs (Intel Xeon).", "PBEsol single point, with a search for lower electronic states, in the DFT code, 2 runs (128 to 143 atoms): 151 to 383 s each on 16 vCPUs (Intel Xeon).", "RPBE single point, with a search for lower electronic states, in the DFT code, 2 runs (128 to 143 atoms): 161 to 358 s each on 16 vCPUs (AMD EPYC 9R45, Intel Xeon).", "r²SCAN relaxations of forms, paths and saddles in the DFT code, 5 runs (127 to 128 atoms): 358 to 1,644 s each on 8 vCPUs (AMD EPYC 9755)."]}